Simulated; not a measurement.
{"formula": "KCaVO4", "space_group": "Cmcm", "property": "refractive index and optical absorption", "method": {"name": "r²SCAN by independent particles, moved to HSE06's gap, without excitons, local fields, phonons or spin–orbit coupling", "program": "dft", "known_error": "In our tests on 54 crystals with direct gaps over 1.2 eV, it missed the refractive index measured below the gap by 3% on average, while Abbe numbers were about a quarter too high, and absorption near the edge was often only half the measured."}, "notes": ["The onsets share the error of HSE06's gap. In our tests on 35 oxides of early transition metals to which it gave over 4 eV, HSE06's gap was always wider than the measured one, mostly an edge of absorption, by 1.0 eV on average.", "The remaining notes are on the crystal's structure and ground state.", "In a chromate or an alkali metal's vanadate, the gap in r²SCAN can be too wide, as four were by 15 to 23% in our tests."], "structure": {"cell": {"a": 5.821, "b": 9.639, "c": 7.544}, "sites": [["K", "4c", 0, 0.3162, 0.25], ["Ca", "4a", 0, 0, 0], ["V", "4c", 0, 0.6605, 0.25], ["O", "8f", 0, 0.2328, 0.5731], ["O", "8g", 0.2442, 0.5554, 0.25]], "relaxed_in": "r²SCAN", "starting_structure": "a calculated one from the Open Quantum Materials Database"}, "values": {"refractive_index_at_long_wavelengths": 1.84, "electronic_permittivity": 3.38, "refractive_index_at_589_nm": 1.88, "refractive_index_at_589_nm_by_polarisation": {"along a": 1.85, "along b": 1.91, "along c": 1.87}, "birefringence_at_long_wavelengths": 0.059, "birefringence_at_589_nm": 0.062, "abbe_number": 31, "onset_of_direct_absorption_at_1_per_μm_eV": 5.3, "onset_above_band_gap_eV": 0.01, "onset_of_direct_absorption_at_10_per_μm_eV": 5.58, "direct_absorption_at_589_nm_per_μm": 0, "efficiency_of_an_ideal_solar_cell_0.5_μm_thick_by_direct_absorption_percent": 0.0}, "ground_state": {"method": "r²SCAN", "program": "dft", "energy_above_hull_meV_per_atom": 0, "magnetic_order": "none"}, "notes_on_the_results": {"notes": ["Every transition is moved up by 1.21 eV, which makes the least direct gap 5.29 eV, as in HSE06. That is also its band gap.", "The transition across r²SCAN's least direct gap, at Γ, is weak: its Kane energy 2|p|²/m is 0.84 eV, as a mean over polarisations (2.5 along a, 0.00 along b and 0.00 along c). The first transition at that point whose mean Kane energy is 1 eV or more lies 1.35 eV higher.", "Some polarisation reaches 1 per μm at 5.29 eV, and at 5.57 eV all of them do, a spread of 0.28 eV. By axis, it is first reached at 5.29 eV along a, 5.57 eV along b and 5.47 eV along c.", "Up to 12 eV, the mean ε₂, smoothed by 0.1 eV, has peaks of 5.7 at 5.9 eV, 4.2 at 7.4 eV and 5.0 at 8.9 eV."]}, "run_times": {"this_property": ["HSE06 single point with band energies (14 atoms, 36 k-points, bands at 5 k-points): 14 s on 16 vCPUs (AMD EPYC).", "r²SCAN single point with independent-particle optics (14 atoms, 96 k-points, 48-point k-mesh for the optics, 121 bands, k·p interpolation between the k-points): 44 s on 4 vCPUs (AMD EPYC).", "r²SCAN single point with independent-particle optics (14 atoms, 96 k-points, 1 k-point for the optics, 46 empty bands): 13 s on 4 vCPUs (AMD EPYC).", "Together these used 7.5 vCPU-minutes."]}}